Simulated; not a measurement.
{"formula": "ThRhSb", "space_group": "F-43m", "property": "lattice thermal conductivity", "of": {"temperature_K": 600}, "method": {"name": "the phonons' Boltzmann equation with three-phonon, four-phonon and isotope scattering, and wave-like tunnelling between branches, on forces from r²SCAN+rVV10", "program": "The DFT code, phono3py 4.13 and FourPhonon 1.3, with our own scripts for the force constants", "known_error": "In our test of r²SCAN near 300 K on 44 crystals that are bonded in three dimensions, it lay typically 13% above single crystals' measured values and 50% above polycrystals', and one in ten was off by a factor of 2."}, "notes": ["The crystal is taken as perfectly ordered, and any mixing of its elements on one kind of site, as in a solid solution, would usually lower the conductivity, and greatly if their masses differ widely.", "The conductivity is a mean over directions, for the perfect lattice as it is at 0 K, whether or not that survives to this temperature.", "The force constants were fitted to the forces in 78 randomly displaced supercells, with Born charges found by perturbation theory with r²SCAN.", "The strongest bonds set the cubic forces' share, which says little of a loosely held atom.", "The carriers' medians are weighted by the heat that each mode carries, and that of the free path needn't be the product of the other two. These medians follow whichever modes still carry the heat, so more scattering can raise them.", "Branches are counted from the lowest at each wavevector.", "The phonons' mesh has 4,913 wavevectors, and a listed mode's share of the heat is that of all its equivalent wavevectors together. The modes nearest Γ also stand for the longer waves that the mesh misses, so their shares, and those of the lowest frequencies, depend on the mesh. The four-phonon rates are sampled at random, so the lifetime and share of a mode that is scattered mostly that way can be far off.", "Tunnelling between branches is in the conductivity, and is left out of the shares of the heat and of the medians.", "Wavevectors q are in the reciprocal axes of the conventional cell.", "The vibrations are calculated without spin–orbit coupling, which can shift them with such heavy atoms.", "The remaining notes are on the crystal's structure and ground state.", "Without spin–orbit coupling, a narrow gap in r²SCAN+rVV10 of a compound of Sb, Te, Hg or Tl can be too wide as well as too narrow."], "values": {"conductivity_W_per_m_K": 2.0, "isotopically_pure_conductivity_W_per_m_K": 2.0, "conductivity_in_100_nm_grains_W_per_m_K": 1.7, "frequency_below_which_heat_is_carried_in_100_nm_grains_cm-1": {"50%": 69, "90%": 119}, "percent_of_heat_by_the_lowest_three_branches_in_100_nm_grains": 77, "lattice_thermal_diffusivity_mm2_per_s": 1.2, "isochoric_heat_capacity_MJ_per_m3_K": 1.66, "heat_carriers": {"median_free_path_nm": 8.8, "median_speed_km_per_s": 2.1, "median_lifetime_ps": 3.8, "percent_of_heat_capacity_that_carries_half_the_heat": 2.8}, "frequency_below_which_heat_is_carried_cm-1": {"50%": 63, "90%": 116}, "percent_of_heat_by_frequency_cm-1": {"0 to 20": 5, "20 to 40": 20, "40 to 60": 23, "60 to 80": 16, "80 to 100": 12, "100 to 120": 16, "120 to 140": 4, "over 140": 4}, "percent_of_heat_by_branch": {"1": 16, "2": 25, "3": 40, "4": 3, "5": 9, "6": 3, "7 to 9": 4}, "modes_that_carry_the_most_heat": [{"branch": 3, "at": "q = (2/17, 0, 0)", "equivalent_wavevectors": 6, "frequency_cm-1": 27, "speed_km_per_s": 4.5, "lifetime_ps": 31, "percent_of_heat": 3.9}, {"branch": 3, "at": "q = (3/17, 1/17, 1/17)", "equivalent_wavevectors": 24, "frequency_cm-1": 42, "speed_km_per_s": 4.2, "lifetime_ps": 11, "percent_of_heat": 3.5}, {"branch": 2, "at": "q = (2/17, 2/17, 0)", "equivalent_wavevectors": 12, "frequency_cm-1": 21, "speed_km_per_s": 2.5, "lifetime_ps": 44, "percent_of_heat": 2.8}, {"branch": 3, "at": "q = (1/17, 1/17, 1/17)", "equivalent_wavevectors": 8, "frequency_cm-1": 21, "speed_km_per_s": 4.1, "lifetime_ps": 18, "percent_of_heat": 2.7}, {"branch": 3, "at": "q = (2/17, 2/17, 0)", "equivalent_wavevectors": 12, "frequency_cm-1": 35, "speed_km_per_s": 4.1, "lifetime_ps": 10, "percent_of_heat": 1.8}, {"branch": 3, "at": "q = (5/17, 3/17, 1/17)", "equivalent_wavevectors": 48, "frequency_cm-1": 70, "speed_km_per_s": 3.5, "lifetime_ps": 4.2, "percent_of_heat": 1.7}, {"branch": 1, "at": "q = (1/17, 1/17, 1/17)", "equivalent_wavevectors": 8, "frequency_cm-1": 12, "speed_km_per_s": 2.4, "lifetime_ps": 32, "percent_of_heat": 1.6}, {"branch": 2, "at": "q = (1/17, 1/17, 1/17)", "equivalent_wavevectors": 8, "frequency_cm-1": 12, "speed_km_per_s": 2.4, "lifetime_ps": 32, "percent_of_heat": 1.6}], "heat_capacity_weighted_anharmonic_linewidth_percent_of_frequency": 3.4, "cubic_forces_at_classical_thermal_displacements_percent_of_harmonic": 20, "four_phonon_percent_of_heat_carrying_phonons_scattering": 18, "tunnelling_percent_of_conductivity": 6}, "structure": {"cell": {"a": 6.679}, "sites": [["Th", "4a", 0, 0, 0], ["Rh", "4c", 0.25, 0.25, 0.25], ["Sb", "4b", 0.5, 0.5, 0.5]], "relaxed_in": "r²SCAN+rVV10", "starting_structure": "a calculated one from the Materials Project"}, "ground_state": {"method": "r²SCAN+rVV10", "program": "dft", "energy_above_hull_meV_per_atom": 0, "magnetic_order": "none"}, "notes_on_the_results": {"notes": ["The conductivity would be 28% higher without four-phonon scattering, and unchanged in the relaxation-time approximation.", "Our own correction for the longest sound waves, which phono3py's mesh samples poorly, gives 6% of the conductivity.", "The grains' walls are taken to scatter every phonon. The conductivity in grains includes 0.12 W/(m K) of tunnelling, which was calculated again with the walls' scattering added to the modes' widths.", "Tunnelling isn't calculated again for the mean values without four-phonon scattering and with one isotope of each element, but is held at 0.13 W/(m K).", "By the fitted force constants, the lowest optical mode at Γ is 121 cm⁻¹, with 74% of its kinetic energy on Rh and 21% on Sb; and the lowest mode of the waves that double the cell, at X, is 73 cm⁻¹, moving the atoms mostly across the wavevector, with 61% of its kinetic energy on Th, 21% on Sb and 18% on Rh. A mode can be low because its atoms are heavy, so these shares needn't show which atom is held most loosely.", "A separate calculation of its harmonic spectrum, by frozen waves, found no imaginary mode at its own wavevectors."]}, "run_times": {"this_property": ["Drawing of randomly displaced supercells: 1 s on 4 vCPUs (AMD EPYC).", "r²SCAN+rVV10 single point, 58 runs: from 12 s (18 atoms, 12 k-points) to 33 s (21 atoms, 16 k-points) on 4 vCPUs (AMD EPYC), summing to 26 min.", "r²SCAN+rVV10 single point, 24 runs: from 12 s (30 atoms, 12 k-points) to 32 s (30 atoms, 30 k-points) on 16 vCPUs (AMD EPYC), summing to 6.3 min.", "r²SCAN DFPT permittivity and Born charges with their ground state (3 atoms, 7×7×7 k-mesh, further k-points of its own for the field's response): 23 s on 4 vCPUs (AMD EPYC).", "phono3py and FourPhonon, phonon Boltzmann transport with three-phonon scattering and randomly sampled four-phonon processes, after a fit of force constants to given forces (3 atoms, 4,913 three-phonon q-points): 1.8 min on 16 vCPUs (AMD EPYC).", "Together these used 3.9 vCPU-hours."]}}